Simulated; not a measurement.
{"series": "Responses to fields and strains: HfO2 with n Ba on cation sites and 2n Nb on cation sites, in a cell of 32 formula units, stress-free", "what_changes": "the number n", "about": "These values are gathered from the members' own records, and the series may have further members that aren't given here. A pair of members is compared in the methods that have both. The methods disagree on it if two put it in opposite orders, each by more than any stated margin, and it's otherwise too close to tell if one is within that margin. Signs are counted likewise. A percentage is null where the mean size is within the margin. Agreement between methods doesn't show that they're right.", "quantities": [{"quantity": "the polar phase's mean static permittivity", "methods_and_checks": ["DFT, for one domain at 0 K, from structures that the learned potential PET-MAD proposed. Each functional has its own relaxations. Against measurements, the static permittivity of stress-free cells in r²SCAN+rVV10 had errors of −31 to +145% (8 values) in HfO2 and its alloys and −11 to +27% (6 values) in ZrO2 and its alloys."], "members": [{"member": "n = 0 (Hf32O64)", "r²SCAN+rVV10": 20.9, "r²SCAN": 21.6, "PBEsol": 22.3, "LDA": 21.1, "HSE06": 20.8}, {"member": "n = 1 (Hf29Nb2BaO64)", "r²SCAN+rVV10": 23.2, "r²SCAN": 24.2, "PBEsol": 24.6, "LDA": 23.0, "HSE06": 23.4}, {"member": "n = 2 (Hf26Nb4Ba2O64)", "r²SCAN+rVV10": 25.0, "r²SCAN": 26.5, "PBEsol": 26.6, "LDA": 24.4, "HSE06": 26.5}], "agreement": {"margin": 0.2, "all methods": {"on_each_member's_sign": {"agree": 3, "disagree": 0}, "on_each_pair's_order": {"agree": 3, "disagree": 0}}, "r²SCAN against r²SCAN+rVV10": {"on_each_member's_sign": {"agree": 3, "disagree": 0}, "on_each_pair's_order": {"agree": 3, "disagree": 0}, "mean_difference": 1.07, "mean_absolute_difference_as_percent_of_the_mean_size": 4.6, "mean_absolute_difference_in_changes_between_members_as_percent_of_their_mean_size": 19.5}, "PBEsol against r²SCAN+rVV10": {"on_each_member's_sign": {"agree": 3, "disagree": 0}, "on_each_pair's_order": {"agree": 3, "disagree": 0}, "mean_difference": 1.47, "mean_absolute_difference_as_percent_of_the_mean_size": 6.4, "mean_absolute_difference_in_changes_between_members_as_percent_of_their_mean_size": 4.9}, "LDA against r²SCAN+rVV10": {"on_each_member's_sign": {"agree": 3, "disagree": 0}, "on_each_pair's_order": {"agree": 3, "disagree": 0}, "mean_difference": -0.2, "mean_absolute_difference_as_percent_of_the_mean_size": 1.4, "mean_absolute_difference_in_changes_between_members_as_percent_of_their_mean_size": 19.5}, "HSE06 against r²SCAN+rVV10": {"on_each_member's_sign": {"agree": 3, "disagree": 0}, "on_each_pair's_order": {"agree": 3, "disagree": 0}, "mean_difference": 0.533, "mean_absolute_difference_as_percent_of_the_mean_size": 2.6, "mean_absolute_difference_in_changes_between_members_as_percent_of_their_mean_size": 39.0}}}, {"quantity": "the polar phase's e33, in C/m²", "methods_and_checks": ["DFT, for one domain at 0 K, from structures that the learned potential PET-MAD proposed. Each functional has its own relaxations. Signs are for an axis along the polarisation, as counted from the fluorite structure. This quantity wasn't checked against measurements in HfO2 or ZrO2."], "members": [{"member": "n = 0 (Hf32O64)", "r²SCAN+rVV10": -1.4, "r²SCAN": -1.27, "PBEsol": -1.34, "LDA": -1.47, "HSE06": -1.3}, {"member": "n = 1 (Hf29Nb2BaO64)", "r²SCAN+rVV10": -1.5, "r²SCAN": -1.4, "PBEsol": -1.43, "LDA": -1.58, "HSE06": -1.43}, {"member": "n = 2 (Hf26Nb4Ba2O64)", "r²SCAN+rVV10": -1.4, "r²SCAN": -1.54, "PBEsol": -1.43, "LDA": -1.41, "HSE06": -1.92}], "agreement": {"margin": 0.015, "all methods": {"on_each_member's_sign": {"agree": 3, "disagree": 0}, "on_each_pair's_order": {"agree": 1, "disagree": 2}}, "r²SCAN against r²SCAN+rVV10": {"on_each_member's_sign": {"agree": 3, "disagree": 0}, "on_each_pair's_order": {"agree": 1, "disagree": 1, "too_close_to_tell": 1}, "mean_difference": 0.03, "mean_absolute_difference_as_percent_of_the_mean_size": 8.6, "mean_absolute_difference_in_changes_between_members_as_percent_of_their_mean_size": 270.0}, "PBEsol against r²SCAN+rVV10": {"on_each_member's_sign": {"agree": 3, "disagree": 0}, "on_each_pair's_order": {"agree": 1, "disagree": 0, "too_close_to_tell": 2}, "mean_difference": 0.0333, "mean_absolute_difference_as_percent_of_the_mean_size": 3.7, "mean_absolute_difference_in_changes_between_members_as_percent_of_their_mean_size": 100.0}, "LDA against r²SCAN+rVV10": {"on_each_member's_sign": {"agree": 3, "disagree": 0}, "on_each_pair's_order": {"agree": 2, "disagree": 0, "too_close_to_tell": 1}, "mean_difference": -0.0533, "mean_absolute_difference_as_percent_of_the_mean_size": 3.7, "mean_absolute_difference_in_changes_between_members_as_percent_of_their_mean_size": 70.0}, "HSE06 against r²SCAN+rVV10": {"on_each_member's_sign": {"agree": 3, "disagree": 0}, "on_each_pair's_order": {"agree": 1, "disagree": 1, "too_close_to_tell": 1}, "mean_difference": -0.117, "mean_absolute_difference_as_percent_of_the_mean_size": 16.0, "mean_absolute_difference_in_changes_between_members_as_percent_of_their_mean_size": 620.0}}}, {"quantity": "the polar phase's d33 with its plane clamped, in pm/V", "methods_and_checks": ["DFT, for one domain at 0 K, from structures that the learned potential PET-MAD proposed. Each functional has its own relaxations. Signs are for an axis along the polarisation, as counted from the fluorite structure. This quantity wasn't checked against measurements in HfO2 or ZrO2."], "members": [{"member": "n = 0 (Hf32O64)", "r²SCAN+rVV10": -3.42, "r²SCAN": -3.1, "PBEsol": -3.42, "LDA": -3.64, "HSE06": -3.11}, {"member": "n = 1 (Hf29Nb2BaO64)", "r²SCAN+rVV10": -4.1, "r²SCAN": -3.78, "PBEsol": -4.05, "LDA": -4.36, "HSE06": -3.79}, {"member": "n = 2 (Hf26Nb4Ba2O64)", "r²SCAN+rVV10": -4.07, "r²SCAN": -4.66, "PBEsol": -4.41, "LDA": -4.05, "HSE06": -6.07}], "agreement": {"margin": 0.05, "all methods": {"on_each_member's_sign": {"agree": 3, "disagree": 0}, "on_each_pair's_order": {"agree": 2, "disagree": 1}}, "r²SCAN against r²SCAN+rVV10": {"on_each_member's_sign": {"agree": 3, "disagree": 0}, "on_each_pair's_order": {"agree": 2, "disagree": 0, "too_close_to_tell": 1}, "mean_difference": 0.0167, "mean_absolute_difference_as_percent_of_the_mean_size": 10.6, "mean_absolute_difference_in_changes_between_members_as_percent_of_their_mean_size": 133.8}, "PBEsol against r²SCAN+rVV10": {"on_each_member's_sign": {"agree": 3, "disagree": 0}, "on_each_pair's_order": {"agree": 2, "disagree": 0, "too_close_to_tell": 1}, "mean_difference": -0.0967, "mean_absolute_difference_as_percent_of_the_mean_size": 3.4, "mean_absolute_difference_in_changes_between_members_as_percent_of_their_mean_size": 57.4}, "LDA against r²SCAN+rVV10": {"on_each_member's_sign": {"agree": 3, "disagree": 0}, "on_each_pair's_order": {"agree": 2, "disagree": 0, "too_close_to_tell": 1}, "mean_difference": -0.153, "mean_absolute_difference_as_percent_of_the_mean_size": 4.3, "mean_absolute_difference_in_changes_between_members_as_percent_of_their_mean_size": 41.2}, "HSE06 against r²SCAN+rVV10": {"on_each_member's_sign": {"agree": 3, "disagree": 0}, "on_each_pair's_order": {"agree": 2, "disagree": 0, "too_close_to_tell": 1}, "mean_difference": -0.46, "mean_absolute_difference_as_percent_of_the_mean_size": 22.6, "mean_absolute_difference_in_changes_between_members_as_percent_of_their_mean_size": 339.7}}}, {"quantity": "the tetragonal phase's mean static permittivity", "methods_and_checks": ["DFT, for one domain at 0 K, from structures that the learned potential PET-MAD proposed. Each functional has its own relaxations. Against measurements, the static permittivity of stress-free cells in r²SCAN+rVV10 had errors of −31 to +145% (8 values) in HfO2 and its alloys and −11 to +27% (6 values) in ZrO2 and its alloys."], "members": [{"member": "n = 0 (Hf32O64)", "r²SCAN+rVV10": 79.6, "r²SCAN": 122.1, "PBEsol": 85.4, "LDA": 56.2, "HSE06": 81.3}, {"member": "n = 1 (Hf29Nb2BaO64)", "note": "In every method the tetragonal cell has distorted with the cell's own period, and only 34 to 41% of the Hf and Zr that could have eight bonds keep them. That can halve its permittivity.", "r²SCAN+rVV10": 30.3, "r²SCAN": 31.7, "PBEsol": 32.8, "LDA": 31.5, "HSE06": 30.4}, {"member": "n = 2 (Hf26Nb4Ba2O64)", "note": "In every method the tetragonal cell has distorted with the cell's own period, and only 4 to 35% of the Hf and Zr that could have eight bonds keep them. That can halve its permittivity. In r²SCAN+rVV10 the tetragonal cell would deform if it were wholly free, so its permittivity is only that of a held cell. The other methods weren't tested for that.", "PBEsol": 31.6, "LDA": 31.1}]}, {"quantity": "the monoclinic phase's mean static permittivity", "methods_and_checks": ["DFT, for one domain at 0 K, from structures that the learned potential PET-MAD proposed. Each functional has its own relaxations. Against measurements, the static permittivity of stress-free cells in r²SCAN+rVV10 had errors of −31 to +145% (8 values) in HfO2 and its alloys and −11 to +27% (6 values) in ZrO2 and its alloys."], "members": [{"member": "n = 0 (Hf32O64)", "r²SCAN+rVV10": 17.3, "r²SCAN": 17.6, "PBEsol": 18.2, "LDA": 17.5, "HSE06": 17.0}, {"member": "n = 1 (Hf29Nb2BaO64)", "r²SCAN+rVV10": 19.0, "r²SCAN": 19.7, "PBEsol": 20.0, "LDA": 18.9, "HSE06": 19.4}, {"member": "n = 2 (Hf26Nb4Ba2O64)", "r²SCAN+rVV10": 20.4, "r²SCAN": 20.9, "PBEsol": 21.9, "LDA": 20.9, "HSE06": 21.2}], "agreement": {"margin": 0.2, "all methods": {"on_each_member's_sign": {"agree": 3, "disagree": 0}, "on_each_pair's_order": {"agree": 3, "disagree": 0}}, "r²SCAN against r²SCAN+rVV10": {"on_each_member's_sign": {"agree": 3, "disagree": 0}, "on_each_pair's_order": {"agree": 3, "disagree": 0}, "mean_difference": 0.5, "mean_absolute_difference_as_percent_of_the_mean_size": 2.6, "mean_absolute_difference_in_changes_between_members_as_percent_of_their_mean_size": 12.9}, "PBEsol against r²SCAN+rVV10": {"on_each_member's_sign": {"agree": 3, "disagree": 0}, "on_each_pair's_order": {"agree": 3, "disagree": 0}, "mean_difference": 1.13, "mean_absolute_difference_as_percent_of_the_mean_size": 6.0, "mean_absolute_difference_in_changes_between_members_as_percent_of_their_mean_size": 19.4}, "LDA against r²SCAN+rVV10": {"on_each_member's_sign": {"agree": 3, "disagree": 0}, "on_each_pair's_order": {"agree": 3, "disagree": 0}, "mean_difference": 0.2, "mean_absolute_difference_as_percent_of_the_mean_size": 1.4, "mean_absolute_difference_in_changes_between_members_as_percent_of_their_mean_size": 19.4}, "HSE06 against r²SCAN+rVV10": {"on_each_member's_sign": {"agree": 3, "disagree": 0}, "on_each_pair's_order": {"agree": 3, "disagree": 0}, "mean_difference": 0.3, "mean_absolute_difference_as_percent_of_the_mean_size": 2.6, "mean_absolute_difference_in_changes_between_members_as_percent_of_their_mean_size": 35.5}}}]}